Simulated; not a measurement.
{"formula": "LiTlInF6", "space_group": "P312", "property": "magnetic ground state among collinear orders", "method": {"name": "r²SCAN", "program": "dft", "known_error": "On insulators without a U in our tests, it told rightly whether a magnet has a net moment or is an antiferromagnet in 124 of 135, missed measured ordered moments by 0.4 μB on average, and gave an order to 9 of 22 that really have none. Its competing phases and elements may have used any of our builds. Put on one zero, their energies agreed within 0.13 meV per atom in nine of ten, but about one magnetic run in fifty ended in another state."}, "notes": ["The moments are spins alone, and a site's is that within a sphere whose radius is about 0.4 of its atom's shortest bond.", "The values with spin–orbit coupling rest on a further run, with no atom moved and the spins started along c. All the others leave it out."], "caution": "Some of these results are doubtful; see the notes after them.", "structure": {"cell": {"a": 5.379, "c": 5.093}, "sites": [["Li", "1a", 0, 0, 0], ["Tl", "1d", "1/3", "2/3", 0.5], ["In", "1e", "2/3", "1/3", 0], ["F", "6l", 0.3269, 0.0234, 0.2203]], "relaxed_in": "r²SCAN", "starting_structure": "a calculated one from the Alexandria database"}, "values": {"magnetic_order": "antiferromagnetic", "kind_of_order_is_decided_in_this_method": true, "net_moment_μB_per_formula_unit": 0.0, "site_moments_μB": {"Tl": [0.23, -0.23], "F": [0.06, -0.06]}, "with_spin_orbit": {"sizes_of_spin_moments_μB": {"Tl": 0.23}}, "without_it_on_the_same_k_points": {"sizes_of_spin_moments_μB": {"Tl": 0.23}}, "list_of_orders": [{"order": "the ground state's order (spins opposed in all of the Tl–Tl pairs at 5.09 Å and 2/3 at 5.38 Å)", "energy_meV_per_magnetic_atom": -14.9}, {"order": "spins opposed in none of the Tl–Tl pairs at 5.09 Å and 2/3 at 5.38 Å", "energy_meV_per_magnetic_atom": -13.0}, {"order": "spins opposed in all of the Tl–Tl pairs at 5.09 Å and none at 5.38 Å", "energy_meV_per_magnetic_atom": -11.0}, {"order": "parallel spins", "energy_meV_per_magnetic_atom": 0}]}, "ground_state": {"method": "r²SCAN", "program": "dft", "energy_above_hull_meV_per_atom": 104}, "notes_on_the_results": {"notes": ["By their coarse meshes of k-points, the list's energies can be several meV off.", "Spins are opposed in all of the Tl–Tl pairs at 5.09 Å and in 2/3 at 5.38 Å. The spins form alternating (101) layers, 3.4 Å apart.", "This is the lowest state found from five collinear starts. The list's distances and energies, per Tl, are from rougher runs with fewer k-points, on the structure relaxed from parallel spins. With the full k-points, and relaxed only where that promised a gain, this state lies 17.1 meV per Tl below parallel spins. Relaxing this order promised next to no gain, so its structure is the one to which the parallel start relaxed. The list leaves out the state without moments, which lies at +37.", "In r²SCAN, a gap as narrow as this crystal's is often half the real one, or less.", "By the formula's charges, its Tl has a partly filled s shell, so in the real crystal those ions may split into two valences, and have no moments. In our tests the lowest forms of BaBiO₃, SrBiO₃ and BiO₂ had two Bi sites and no moments."]}}